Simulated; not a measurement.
{"formula": "In2Sn2Se5", "space_group": "C2/m", "property": "effective masses", "method": {"name": "r²SCAN+rVV10 without spin–orbit coupling or phonons, as the bare bands' conductivity masses, averaged over each edge's carriers at 300 K", "program": "The DFT code and BoltzTraP2 26.3.1"}, "notes": ["A carrier's mass is the harmonic mean over directions.", "The distance to the next band is the least at one k-point, among the states within 0.1 eV of the edge.", "Coordinates of k are in the reciprocal axes of the conventional cell."], "caution": "Some of these results are doubtful; see the notes after them.", "structure": {"cell": {"a": 14.413, "b": 4.159, "c": 10.841, "beta": 122.74}, "sites": [["In", "4i", 0.2185, 0, 0.6082], ["Sn", "4i", 0.4076, 0, 0.0835], ["Se", "2a", 0, 0, 0], ["Se", "4i", 0.1993, 0, 0.8248], ["Se", "4i", 0.3865, 0, 0.5702]], "relaxed_in": "r²SCAN+rVV10", "starting_structure": "a calculated one from the Alexandria database"}, "values": {"electron_mass_mₑ": 0.34, "electron_masses_by_direction_mₑ": {"at 11° from [10−1]": 0.23, "along b": 0.37, "at 8° from [101]": 0.61}, "electron_density_of_states_mass_mₑ": 0.74, "effective_density_of_conduction_states_at_300_K_per_cm3": 1.6e+19, "conduction_bottom_at": "zone-boundary point k = (0.5, 0.5, −0.5)", "distance_to_the_next_conduction_band_eV": 0.48, "hole_mass_mₑ": 0.72, "hole_masses_by_direction_mₑ": {"at 11° from a": 0.32, "along b": 1.2, "at 11° from the normal to the ab plane": 4.6}, "hole_density_of_states_mass_mₑ": 1.6, "effective_density_of_valence_states_at_300_K_per_cm3": 5.2e+19, "valence_top_at": "Γ", "distance_to_the_next_valence_band_eV": 1.34}, "ground_state": {"method": "r²SCAN+rVV10", "program": "dft", "energy_above_hull_meV_per_atom": 116, "magnetic_order": "none"}, "notes_on_the_results": {"notes": ["The gap of these bands, 0.27 eV, is well under HSE06's with spin–orbit coupling, 0.52, so a light band's mass is probably too light.", "The remaining notes are on the crystal's structure and ground state.", "In r²SCAN+rVV10, a gap as narrow as this crystal's is often half the real one, or less."], "on_the_method": {"known_error": "These bands' gap is far from HSE06's, which our tests don't cover, and a light band's mass can then be off by a factor of two or more."}}, "run_times": {"this_property": ["r²SCAN+rVV10 single point with band energies, 6 runs (9 atoms, 108 k-points): from 8 s (bands at 58 k-points) to 20 s (bands at 274 k-points) on 16 vCPUs (AMD EPYC), summing to 80 s.", "BoltzTraP2, band interpolation and Boltzmann transport (9 atoms, 3 bands, 636 irreducible k-points): 25 s on 4 vCPUs (Intel Xeon).", "Together these used 23 vCPU-minutes."]}}